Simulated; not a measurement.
{"formula": "Eu3Zn2Sb3O14", "space_group": "R-3m", "property": "band gap", "method": {"name": "HSE06, without phonons or spin–orbit coupling", "program": "dft", "known_error": "We have no test on trivalent europium, whose empty 4f level may set the gap, and in our tests on three chalcogenides of divalent europium, whose gaps start from 4f levels, HSE06 was 1 to 1.5 eV narrower than the measured gap."}, "notes": ["Spin–orbit coupling, which is left out, splits a partly filled f shell, and may change this gap markedly.", "The remaining notes are on the crystal's structure and ground state.", "r²SCAN puts Eu's filled 4f levels too high, which narrows the gap of a compound of divalent Eu or closes it, and its volume can be 5% too small. It also binds trivalent Eu too weakly, by about 0.6 eV for each Eu atom beyond its usual error, in our test against measurement.", "r²SCAN can choose the wrong magnetic order, or give one to a crystal that really has none."], "caution": "The crystal's structure or ground state is in some doubt; see the notes after the results.", "values": {"band_gap_eV": 3.07, "gap_type": "direct", "valence_top_at": "Γ", "conduction_bottom_at": "Γ", "least_direct_gap_eV": 3.07, "band_gap_with_spin_orbit_eV": null}, "structure": {"cell": {"a": 7.431, "c": 17.205}, "sites": [["Eu", "9d", 0.5, 0, 0.5], ["Zn", "3a", 0, 0, 0], ["Zn", "3b", 0, 0, 0.5], ["Sb", "9e", 0.5, 0, 0], ["O", "6c", 0, 0, 0.1111], ["O", "18h", 0.132, 0.868, 0.6878], ["O", "18h", 0.1469, 0.8531, 0.445]], "relaxed_in": "r²SCAN", "starting_structure": "a guess, made by putting other elements into another crystal's structure, and relaxing or resizing it with learned potentials"}, "ground_state": {"method": "r²SCAN", "program": "dft", "energy_above_hull_meV_per_atom": 0, "band_gap_eV": 0.47, "band_gap_with_spin_orbit_eV": 0.41, "magnetic_order": "ferromagnetic", "kind_of_order_is_decided_in_this_method": false}, "notes_on_the_results": {"notes": ["Both edges belong to the majority spin.", "HSE06 with spin–orbit coupling isn't set up here for magnets. The change that the coupling makes in r²SCAN would leave a gap of 3.02 eV, but what it does to this partly filled shell there needn't hold in HSE06.", "The remaining notes are on the crystal's structure and ground state.", "Its Eu has a moment of about 6 μB, which marks it as trivalent, or nearly so. The real trivalent ion has no moment in its ground state, since its orbital moment, which is left out here, cancels its spin. r²SCAN also puts its one empty majority-spin 4f level at or just above the Fermi level, which closes any real gap or makes it far too narrow.", "The magnetic order is undecided, since the lowest states are too close to rank with confidence.", "The gap depends on the order: in r²SCAN and on the same k-points, another state, with opposed spins and no net moment, has a gap that is 0.10 eV wider."]}, "run_times": {"this_property": ["HSE06 single point with band energies (22 atoms, 3×3×3 k-mesh, bands at 4 k-points, spin-polarised): 97 s on 16 vCPUs (Intel Xeon)."]}}